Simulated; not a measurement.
{"formula": "NdOCl", "space_group": "P4/nmm", "property": "Seebeck coefficient against doping and temperature", "of": {"carriers": "holes"}, "method": {"name": "Boltzmann equation at a constant relaxation time, on HSE06's bands without spin–orbit coupling, as our own script fitted them to its levels and r²SCAN's", "program": "Our DFT code and BoltzTraP2 26.3.1", "known_error": "In our only tests with gaps over 1 eV in r²SCAN, on three oxides and TiCoSb, whose gaps reach 2.2 eV, it fell short of all 14 measured coefficients, typically by a third. Those tests were with spin–orbit coupling."}, "notes": ["BoltzTraP2 interpolated the bands from 265 k-points that symmetry leaves distinct, and misses further points near the edges by about 2 meV.", "Each mass is that of one parabolic band with as many holes and the same conductivity or Seebeck coefficient.", "The values without an axis are for grains of all orientations side by side.", "While one sign of carrier conducts, the coefficient depends on how the relaxation time changes with energy, and not on its length. The second set of values has scattering in proportion to the density of states, which in doped crystals missed measurements by more, nearly always falling short, and sometimes had the wrong sign.", "Doping only moves the Fermi level in the static crystal's bands, which is crude at 10²¹ per cm³. Phonon drag and polarons are left out, and whether the crystal can be so doped or so heated isn't calculated.", "The remaining notes are on the crystal's structure and ground state.", "Nd is calculated as trivalent, with its 4f electrons held in the core, so their moment and levels are left out. Its PAW file is pslibrary's, regenerated with an added f projector that was set by agreement with VASP.", "The gap in r²SCAN is usually too narrow, but the 4f levels that are left out, above all Pr's and Tb's, can really lie inside a wide gap, and make the real one narrower still."], "caution": "Some of these results are doubtful; see the notes after them.", "structure": {"origin_choice": 2, "cell": {"a": 4.051, "c": 6.805}, "sites": [["Nd", "2c", 0.25, 0.25, 0.1739], ["O", "2a", 0.75, 0.25, 0], ["Cl", "2c", 0.25, 0.25, 0.6284]], "relaxed_in": "r²SCAN", "starting_structure": "a measured one from the Crystallography Open Database"}, "values": {"net_doping_per_cm3": [1e+18, 1e+19, 1e+20, 1e+21], "seebeck_coefficient_microvolt_per_K": {"300 K": [748, 549, 353, 170], "600 K": [829, 631, 433, 238], "900 K": [868, 670, 472, 274]}, "seebeck_coefficient_with_scattering_by_density_of_states_microvolt_per_K": {"300 K": [673, 475, 281, 121], "600 K": [791, 593, 396, 210], "900 K": [842, 644, 446, 252]}, "seebeck_coefficient_by_axis_microvolt_per_K": {"a": {"300 K": [750, 552, 356, 173], "600 K": [830, 632, 434, 238], "900 K": [865, 667, 469, 271]}, "c": {"300 K": [731, 533, 337, 151], "600 K": [821, 623, 425, 234], "900 K": [886, 688, 490, 297]}}, "conductivity_over_relaxation_time_1e18_per_ohm_m_s": {"300 K": [0.015, 0.15, 1.5, 13], "600 K": [0.012, 0.12, 1.1, 11], "900 K": [0.01, 0.1, 1.0, 9.7]}, "conductivity_over_relaxation_time_by_axis_1e18_per_ohm_m_s": {"a": {"300 K": [0.019, 0.19, 1.9, 17], "600 K": [0.015, 0.15, 1.5, 14], "900 K": [0.013, 0.13, 1.3, 13]}, "c": {"300 K": [0.0064, 0.064, 0.62, 5.3], "600 K": [0.0044, 0.044, 0.43, 4.0], "900 K": [0.0039, 0.039, 0.39, 3.8]}}, "fermi_level_below_the_valence_band_top_eV": {"300 K": [-0.16, -0.1, -0.04, 0.03], "600 K": [-0.38, -0.26, -0.14, -0.01], "900 K": [-0.62, -0.44, -0.26, -0.08]}, "conductivity_mass_in_electron_masses": {"300 K": [1.9, 1.9, 1.9, 2.1], "600 K": [2.4, 2.4, 2.5, 2.6], "900 K": [2.8, 2.8, 2.8, 2.9]}, "seebeck_mass_in_electron_masses": {"300 K": [7.2, 7.2, 7.2, 7.4], "600 K": [6.7, 6.7, 6.7, 6.6], "900 K": [6.1, 6.1, 6.1, 6.0]}, "highest_power_factor_over_relaxation_time_1e10_W_per_m_K2_s": {"300 K": 38, "600 K": 62, "900 K": 73}, "doping_at_that_power_factor_per_cm3": {"300 K": 1e+21, "600 K": 1e+21, "900 K": 1e+21}, "seebeck_coefficient_at_that_power_factor_microvolt_per_K": {"300 K": 170, "600 K": 238, "900 K": 274}, "gap_of_these_bands_eV": 6.06}, "ground_state": {"method": "r²SCAN", "program": "our DFT code", "energy_above_hull_meV_per_atom": 0, "magnetic_order_without_4f_moments": "none"}, "notes_on_the_results": {"notes": ["The bands are r²SCAN's, corrected by a fit to HSE06's own levels at 60 k-points. Near the edges the fit misses a point that is left out of it by about 2 meV, on average.", "The bands have a gap of 6.06 eV, against a gap of 5.19 eV in r²SCAN. The 4f electrons of Nd are held in the core. That leaves out their moments, which would scatter the carriers, and their levels, which may lie in the gap and trap them.", "Within 0.3 eV of their top, the valence bands have maxima at Γ (one valley, shared by 2 bands), at a point near k = (0.21, 0, 0.5) (4 valleys, 0.03 eV lower) and at a point near k = (0.3, 0, 0.5) (4 valleys, 0.14 eV lower). Here k is in the reciprocal axes of the conventional cell. Valleys with a barrier of under 15 meV between them count as one.", "These bands leave out spin–orbit coupling, which our DFT code can't give with the PAW files that we made to hold 4f in the core. It would change the coefficient wherever it splits or moves a band's edge, and may well split the holes', which several bands share. In VASP's r²SCAN, the bands have a gap of 5.12 eV with it, and a gap of 5.18 eV without.", "The highest power factor is sought among the dopings of 10¹⁷ to 10²¹ per cm³ that give the coefficient the carriers' own sign, and leave the Fermi level within 0.5 eV of the gap. At 300, 600 and 900 K it is still rising at one of those limits."]}, "run_times": {"this_property": ["Our DFT code, r²SCAN single point with band energies, 6 runs (6 atoms, 96 k-points): from 6 s (bands at 7 k-points) to 11 s (bands at 196 k-points) on 4 vCPUs (AMD EPYC), summing to 48 s.", "Gaussian-process model of a hybrid's correction to the bands, 3 runs: 1 to 2 s each on 4 vCPUs (AMD EPYC), summing to 5 s.", "Our DFT code, HSE06 single point with band energies, 2 runs (6 atoms, 75 k-points, light settings): 91 s (bands at 20 k-points) and 1.9 min (bands at 28 k-points) on 16 vCPUs (AMD EPYC).", "BoltzTraP2, band interpolation and Boltzmann transport (6 atoms, 10 bands, 265 irreducible k-points): 8 s on 4 vCPUs (AMD EPYC).", "BoltzTraP2, band interpolation and search for valleys (6 atoms, 10 bands, 265 irreducible k-points): 4 s on 4 vCPUs (AMD EPYC).", "Together these used 59 vCPU-minutes."]}}